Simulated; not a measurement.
{"formula": "SnP3", "space_group": "R-3m", "property": "plasma frequency and Fermi velocity", "method": {"name": "r²SCAN", "program": "The DFT code and BoltzTraP2 26.3.1", "known_error": "In our tests on 28 metals, its plasma frequencies missed the measured ones by 13% in the median and were mostly too high, most of all in the magnets Fe and FeSn, at 1.7 and 2.6 times the measured."}, "notes": ["BoltzTraP2 interpolated the bands from 144 irreducible k-points. The sums over the Fermi surface are at 300 K, without spin–orbit coupling. The plasma frequency is Drude's, unscreened. All electrons are taken to have one mean free path λ, which isn't calculated. Correlations that make electrons heavier are left out."], "values": {"plasma_frequency_eV": 3.68, "rms_fermi_velocity_1e5_m_per_s": 7.22, "resistivity_times_mean_free_path_1e-16_ohm_m2": 27.3, "lowest_plasma_frequency_eV": 3.19, "highest_plasma_frequency_eV": 4.5, "resistivity_times_mean_free_path_along_best_axis_1e-16_ohm_m2": 19.6, "resistivity_times_mean_free_path_along_worst_axis_1e-16_ohm_m2": 34.0}, "structure": {"cell": {"a": 7.401, "c": 10.768}, "sites": [["Sn", "6c", 0, 0, 0.2456], ["P", "18h", 0.1532, 0.8468, 0.5481]], "relaxed_in": "r²SCAN", "starting_structure": "a measured one from the Crystallography Open Database"}, "ground_state": {"method": "r²SCAN", "program": "dft", "energy_above_hull_meV_per_atom": 4, "magnetic_order": "none"}, "notes_on_the_results": {"notes": ["The plasma frequency is 3.19 eV in the ab plane and 4.50 along c, with a root mean square of 3.68.", "The resistivity times λ is 34.0 × 10⁻¹⁶ Ω m² in the ab plane and 19.6 along c, with a harmonic mean of 27.3."]}, "run_times": {"this_property": ["r²SCAN single point with band energies (8 atoms, 7×7×7 k-mesh, bands at 58 k-points): 9 s on 4 vCPUs (AMD EPYC).", "r²SCAN single point with band energies, 2 runs (8 atoms, 7×7×7 k-mesh): 4 s (bands at 144 k-points) and 6 s (bands at 320 k-points) on 16 vCPUs (AMD EPYC).", "BoltzTraP2, band interpolation and Boltzmann transport, 2 runs (8 atoms, 2 bands): 4 s (58 irreducible k-points) and 4 s (144 irreducible k-points) on 4 vCPUs (Intel Xeon).", "Together these used 3.8 vCPU-minutes."]}}